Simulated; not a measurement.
{"formula": "Sc3Zn2In3", "space_group": "P-62m", "property": "orbital make-up of the electronic states", "method": {"name": "r²SCAN, with Löwdin's projections of the states", "program": "our DFT code", "known_error": "In our tests on 61 crystals, our DFT code and VASP agreed within 0.05 eV on a centre and 1 point on a share nine times in ten, but another choice of orbitals often changes a share by 10 to 60% of itself, and typically moves a centre by 0.1 eV, or by 0.3 for an early metal's d and 0.7 for a metal's p."}, "notes": ["Our DFT code projects the states on free atoms' orbitals, made orthogonal by Löwdin's method, and our own script averages over energy, so counts and shares are approximate.", "A shell's centre is the mean energy of the middle 80% of its filled states, over all its element's atoms, and its marks are the means around their 10% and 90% points. Its count includes its share of the bonds, so a formally empty shell has one too.", "In our tests against measurement (in arXiv:1505.05245 and arXiv:2007.11150), r²SCAN put the d states of Zn and Cd 1.6 to 3.2 eV too high.", "Energies are from the Fermi level, and states are counted down to −17 eV. A shell may have gaps between its marks, so its centre is a mean and needn't be a level. Weight in a distant band can pull a mark far out, and the centre too.", "Densities of states are of both spins, and are converged to about 5%, except beside narrow peaks and in dips. Those at the Fermi level are averaged over about 0.1 eV, so beside a steep edge they take in its tail.", "The rest of the states lies in shells that aren't named, such as most elements' outer s, or in no orbital, as between the atoms. Most metals' empty p shells aren't projected on, so their neighbours' counts and shares take in part of that weight.", "The d shell of Sc is wide enough to take in part of the neighbours' states, so its weight in the filled states and at the Fermi level can be too high.", "These states are calculated without spin–orbit coupling, which would split In 5p."], "caution": "The crystal's structure or ground state is in some doubt; see the notes after the results.", "structure": {"cell": {"a": 7.37, "c": 3.492}, "sites": [["Sc", "3f", 0.4068, 0, 0], ["Zn", "2d", "1/3", "2/3", 0.5], ["In", "3g", 0.757, 0, 0.5]], "relaxed_in": "r²SCAN", "starting_structure": "a calculated one from the Alexandria database"}, "values": {"filled_shells": {"Sc 3d": {"electrons_per_atom": 2.0, "centre_eV": -1.6, "lower_mark_eV": -5.2, "upper_mark_eV": -0.2}, "Zn 3d": {"electrons_per_atom": 9.9, "centre_eV": -7.59, "lower_mark_eV": -7.8, "upper_mark_eV": -7.4}, "In 5s": {"electrons_per_atom": 1.2, "centre_eV": -5.95, "lower_mark_eV": -8.3, "upper_mark_eV": -2.5}, "In 5p": {"electrons_per_atom": 2.6, "centre_eV": -2.77, "lower_mark_eV": -6.6, "upper_mark_eV": -0.7}}, "states_at_the_fermi_level_per_eV_per_atom": 0.59, "mean_states_per_eV_per_atom_in_ranges_from_the_fermi_level": {"−1.5 to 0 eV": 0.57, "−0.3 to 0 eV": 0.56, "0 to 0.3 eV": 0.61, "0 to 1.5 eV": 0.7}, "shares_at_the_fermi_level_percent": {"Sc 3d": 72, "In 5p": 16, "In 5s": 1, "Zn 3d": 1, "the rest": 9}, "states_at_the_fermi_level_per_eV_per_atom_of_its_element": {"Sc 3d": 1.14, "Zn 3d": 0.02, "In 5s": 0.022, "In 5p": 0.25}}, "ground_state": {"method": "r²SCAN", "program": "our DFT code", "energy_above_hull_meV_per_atom": 44, "magnetic_order": "none", "kind_of_order_is_decided_in_this_method": false}, "notes_on_the_results": {"notes": ["Within 1.5 eV of the Fermi level the density of states, per eV and atom and averaged over about 0.1 eV, is highest (1.52) at +1.45 eV. Within 1.5 eV of the Fermi level it is lowest (0.38) at +1.05 eV.", "The remaining notes are on the crystal's structure and ground state.", "The magnetic order is undecided, since the lowest states are too close to rank with confidence."]}, "run_times": {"this_property": ["Our DFT code, r²SCAN single point with density of states (8 atoms, 360 k-points, 2,299-point k-mesh for the density of states): 73 s on 4 vCPUs (AMD EPYC)."]}}